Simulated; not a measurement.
{"formula": "Ti2Rh3Ge", "space_group": "Cmmm", "property": "Bader charges", "method": {"name": "r²SCAN, with Bader's analysis of the density", "program": "our DFT code", "known_error": "In our tests on over 100 crystals, our DFT code's and VASP's mean charges of an element differed by 0.01 e in the median, and by about 0.3 e at most, in perchlorates, where our DFT code's match a calculation with all the electrons."}, "notes": ["Sites are numbered by element in the order of the structure's list, and are given only where an element's atoms differ by 0.05 e or more.", "A Bader charge is not an oxidation state: in a salt it's usually smaller, and in an alloy it also counts how the atoms share the space.", "Our own script averages the atoms' charges, and gives any maximum of the density on a bond between two like atoms of a non-metal or metalloid to those atoms.", "Electrons between the atoms, as in an electride, count as an atom's unless the density has a maximum there."], "structure": {"cell": {"a": 4.06, "b": 12.177, "c": 3.5}, "sites": [["Ti", "4i", 0, 0.3362, 0], ["Rh", "2c", 0.5, 0, 0.5], ["Rh", "4j", 0, 0.1682, 0.5], ["Ge", "2a", 0, 0, 0]], "relaxed_in": "r²SCAN", "starting_structure": "a calculated one from the Alexandria database"}, "values": {"mean_charges_e": {"Ti": 1.5, "Rh": -1.0, "Ge": -0.01}, "charges_of_unlike_sites_e": {"Rh1": -0.83, "Rh2": -1.08}, "mean_basin_volumes_Å3": {"Ti": 9.2, "Rh": 17.9, "Ge": 14.4}}, "ground_state": {"method": "r²SCAN", "program": "our DFT code", "energy_above_hull_meV_per_atom": 97, "magnetic_order": "none"}, "run_times": {"this_property": ["Our DFT code, r²SCAN single point with Bader charges (6 atoms, 972 k-points): 19 s on 4 vCPUs (AMD EPYC)."]}}